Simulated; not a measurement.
{"material": "Si₀.₅₃₁₂₅Ge₀.₄₆₈₇₅/Si₀.₉₀₆₂₅Sn₀.₀₉₃₇₅ on Si₀.₅Ge₀.₅(001)", "family": "junctions of silicon, germanium and tin", "design": {"substrate": "Si0.5Ge0.5", "face": "001", "first": "Si0.53125Ge0.46875", "second": "Si0.90625Sn0.09375"}, "junction": "Si₀.₅₃₁₂₅Ge₀.₄₆₈₇₅/Si₀.₉₀₆₂₅Sn₀.₀₉₃₇₅ on Si₀.₅Ge₀.₅(001)", "substrate": "Si0.5Ge0.5", "face": "001", "method": "VASP. Each layer is strained to the substrate's lattice and relaxed in r²SCAN+rVV10. Its band edges are HSE06's, plus the shift that spin–orbit coupling gives the valence edge in r²SCAN. A superlattice of the two, relaxed in r²SCAN, lines them up. An alloy's conduction edge is the centre of its lowest unfolded valley. Its valence edge comes from the centre of its cell's three top levels, split again by the standard three-band formula, with its parents' calculated splitting under this strain and the cell's own strength of spin–orbit coupling.", "check_against_measurements": {"summary": "Against 19 measured junctions on (001), the barrier for holes missed by 0.10 eV on average, which passed narrowly. Most were measured by only one laboratory each, 17 have pure silicon as one side, and only three differ in tin, by up to 10%. The four barriers for electrons all join silicon to alloys with at most 35% germanium, so those in germanium-rich or tin alloys are unchecked, as are junctions of germanium with its tin alloys, the (110) face and the gaps.", "properties": {"barrier for holes": {"bar": "met", "least_change_taken_as_resolved": "0.2 eV"}, "barrier for electrons": {"bar": "missed, with only four measured junctions against the six needed, though those were 0.05 eV off on average", "least_change_taken_as_resolved": "0.2 eV"}}}, "limits": "The atoms are at rest and the interfaces abrupt. Each layer is taken as coherent and uniform, whether or not it could be grown so. This method's gaps are mostly too small, by up to about 0.3 eV in cubic III–V compounds, 0.5 in cubic II–VI ones and 0.9 in ZnO, so it can close a narrow gap that is really open. Against the centre of the top levels in cells of 256 atoms, in r²SCAN without spin–orbit coupling, an alloy's valence edge was mostly within 0.04 eV, but up to 0.12 too low in alloys of very unlike anions, whose highest, partly localised level lay up to 0.18 above it. The small cell also mixes the valleys, so the conduction edge can lie 0.3 eV above the cell's lowest level, and is then uncertain by about 0.1.", "definition": "A barrier is the step in energy that a carrier meets in passing from the first layer into the second, as the mean of the superlattice's two interfaces. For electrons it is the second layer's conduction edge less the first's, and for holes the first layer's valence edge less the second's.", "barriers_eV": {"HSE06": {"electrons": -0.217, "holes": 0.105}, "HSE06 with spin–orbit coupling": {"electrons": -0.217, "holes": 0.101}}, "alignment_as_calculated": "of type II, with electrons in the second layer and holes in the first, whose edges lie 0.74 eV apart, though its smaller barrier is near enough to zero for the method's error to change the type", "first_layer": {"material": "Si0.53125Ge0.46875", "cell": "one special quasirandom structure of 32 atoms", "unstrained_a_by_Vegards_law_A": 5.534, "mean_strain_in_plane_percent": 0.13, "strain_along_growth_axis_percent": -0.35, "mean_tensile_stress_in_plane_GPa": 0.5, "mean_bond_lengths_A": {"Ge–Ge": 2.438, "Si–Ge": 2.398, "Si–Si": 2.36}, "band_gap_eV": {"HSE06": 1.006, "HSE06 with spin–orbit coupling": 0.955}, "HSE06_valleys_above_conduction_edge_eV": {"Δ": [0.08, 0.08, 0.0], "X": [0.2, 0.21, 0.13], "L": [0.5, 0.52, 0.52, 0.51], "Γ": [1.58]}, "splitting_of_top_two_valence_bands_from_its_parents_under_this_strain_eV": 0.011, "small_cells_own_highest_level_above_the_valence_edge_eV": -0.0, "structure_before_relaxing": {"cell_A": [[7.836, 0.0, 0.0], [0.0, 7.836, 0.0], [0.0, 0.0, 11.055]], "symbols": ["Ge", "Si", "Si", "Ge", "Ge", "Si", "Ge", "Si", "Ge", "Si", "Si", "Si", "Si", "Si", "Ge", "Ge", "Si", "Ge", "Si", "Si", "Si", "Ge", "Ge", "Ge", "Si", "Ge", "Si", "Ge", "Si", "Ge", "Ge", "Si"], "positions_A": [[0.0, 0.0, 0.691], [1.959, 0.0, 2.073], [1.959, 1.959, 3.455], [0.0, 1.959, 4.836], [0.0, 0.0, 6.218], [1.959, 0.0, 7.6], [1.959, 1.959, 8.982], [0.0, 1.959, 10.364], [0.0, 3.918, 0.691], [1.959, 3.918, 2.073], [1.959, 5.877, 3.455], [0.0, 5.877, 4.836], [0.0, 3.918, 6.218], [1.959, 3.918, 7.6], [1.959, 5.877, 8.982], [0.0, 5.877, 10.364], [3.918, 0.0, 0.691], [5.877, 0.0, 2.073], [5.877, 1.959, 3.455], [3.918, 1.959, 4.836], [3.918, 0.0, 6.218], [5.877, 0.0, 7.6], [5.877, 1.959, 8.982], [3.918, 1.959, 10.364], [3.918, 3.918, 0.691], [5.877, 3.918, 2.073], [5.877, 5.877, 3.455], [3.918, 5.877, 4.836], [3.918, 3.918, 6.218], [5.877, 3.918, 7.6], [5.877, 5.877, 8.982], [3.918, 5.877, 10.364]]}, "structure_after_relaxing": {"cell_A": [[7.836, 0.0, 0.0], [0.0, 7.836, 0.0], [0.0, 0.0, 11.029]], "symbols": ["Ge", "Si", "Si", "Ge", "Ge", "Si", "Ge", "Si", "Ge", "Si", "Si", "Si", "Si", "Si", "Ge", "Ge", "Si", "Ge", "Si", "Si", "Si", "Ge", "Ge", "Ge", "Si", "Ge", "Si", "Ge", "Si", "Ge", "Ge", "Si"], "positions_A": [[0.031, 0.03, 0.712], [1.985, -0.001, 2.1], [1.999, 1.962, 3.426], [0.015, 1.985, 4.791], [0.03, -0.03, 6.18], [1.987, 0.001, 7.555], [1.94, 1.963, 8.926], [0.017, 1.959, 10.34], [0.031, 3.889, 0.712], [1.989, 3.918, 2.094], [1.943, 5.873, 3.427], [0.015, 5.851, 4.792], [0.029, 3.946, 6.18], [1.963, 3.918, 7.534], [2.002, 5.874, 8.926], [0.017, 5.878, 10.338], [3.888, -0.028, 0.713], [5.851, -0.001, 2.102], [5.839, 1.962, 3.478], [3.904, 1.96, 4.825], [3.889, 0.028, 6.182], [5.847, 0.001, 7.557], [5.895, 1.964, 8.985], [3.9, 1.963, 10.388], [3.888, 3.946, 0.712], [5.846, 3.918, 2.095], [5.893, 5.872, 3.478], [3.903, 5.877, 4.827], [3.89, 3.891, 6.182], [5.873, 3.918, 7.536], [5.835, 5.873, 8.985], [3.9, 5.874, 10.388]]}}, "second_layer": {"material": "Si0.90625Sn0.09375", "cell": "one special quasirandom structure of 32 atoms", "unstrained_a_by_Vegards_law_A": 5.535, "mean_strain_in_plane_percent": 0.11, "strain_along_growth_axis_percent": -0.18, "mean_tensile_stress_in_plane_GPa": 0.3, "mean_bond_lengths_A": {"Si–Si": 2.37, "Si–Sn": 2.527, "Sn–Sn": 2.691}, "band_gap_eV": {"HSE06": 0.894, "HSE06 with spin–orbit coupling": 0.839}, "HSE06_valleys_above_conduction_edge_eV": {"Δ": [0.1, 0.09, 0.0], "X": [0.18, 0.2, 0.09], "L": [0.87, 0.9, 0.9, 0.9], "Γ": [1.92]}, "splitting_of_top_two_valence_bands_from_its_parents_under_this_strain_eV": 0.009, "small_cells_own_highest_level_above_the_valence_edge_eV": 0.064, "structure_before_relaxing": {"cell_A": [[7.836, 0.0, 0.0], [0.0, 7.836, 0.0], [0.0, 0.0, 11.059]], "symbols": ["Si", "Si", "Si", "Si", "Si", "Si", "Si", "Si", "Si", "Si", "Si", "Si", "Si", "Si", "Si", "Si", "Si", "Si", "Si", "Si", "Si", "Si", "Sn", "Si", "Si", "Si", "Si", "Si", "Si", "Sn", "Si", "Sn"], "positions_A": [[0.0, 0.0, 0.691], [1.959, 0.0, 2.074], [1.959, 1.959, 3.456], [0.0, 1.959, 4.838], [0.0, 0.0, 6.221], [1.959, 0.0, 7.603], [1.959, 1.959, 8.985], [0.0, 1.959, 10.368], [0.0, 3.918, 0.691], [1.959, 3.918, 2.074], [1.959, 5.877, 3.456], [0.0, 5.877, 4.838], [0.0, 3.918, 6.221], [1.959, 3.918, 7.603], [1.959, 5.877, 8.985], [0.0, 5.877, 10.368], [3.918, 0.0, 0.691], [5.877, 0.0, 2.074], [5.877, 1.959, 3.456], [3.918, 1.959, 4.838], [3.918, 0.0, 6.221], [5.877, 0.0, 7.603], [5.877, 1.959, 8.985], [3.918, 1.959, 10.368], [3.918, 3.918, 0.691], [5.877, 3.918, 2.074], [5.877, 5.877, 3.456], [3.918, 5.877, 4.838], [3.918, 3.918, 6.221], [5.877, 3.918, 7.603], [5.877, 5.877, 8.985], [3.918, 5.877, 10.368]]}, "structure_after_relaxing": {"cell_A": [[7.836, 0.0, 0.0], [0.0, 7.836, 0.0], [0.0, 0.0, 11.05]], "symbols": ["Si", "Si", "Si", "Si", "Si", "Si", "Si", "Si", "Si", "Si", "Si", "Si", "Si", "Si", "Si", "Si", "Si", "Si", "Si", "Si", "Si", "Si", "Sn", "Si", "Si", "Si", "Si", "Si", "Si", "Sn", "Si", "Sn"], "positions_A": [[0.042, -0.009, 0.742], [1.942, -0.004, 2.128], [1.94, 1.938, 3.451], [0.02, 1.937, 4.801], [0.024, 0.001, 6.16], [1.94, 0.014, 7.571], [1.951, 1.955, 8.986], [0.132, 1.951, 10.485], [0.022, 3.94, 0.719], [1.941, 3.921, 2.128], [1.957, 5.895, 3.432], [0.036, 5.89, 4.782], [0.133, 3.908, 6.063], [1.935, 3.898, 7.564], [1.849, 5.875, 8.872], [0.033, 5.903, 10.377], [3.883, 0.091, 0.843], [5.897, 0.019, 2.103], [5.896, 1.959, 3.479], [3.896, 1.937, 4.806], [3.898, -0.023, 6.188], [5.9, -0.077, 7.469], [5.867, 1.852, 9.093], [3.772, 1.947, 10.497], [3.897, 3.832, 0.819], [5.895, 3.898, 2.101], [5.876, 5.875, 3.452], [3.879, 5.888, 4.784], [3.779, 3.926, 6.093], [5.892, 4.001, 7.472], [6.007, 6.001, 8.969], [3.904, 5.896, 10.374]]}}, "superlattice_before_relaxing": {"cell_A": [[7.836, 0.0, 0.0], [0.0, 7.836, 0.0], [0.0, 0.0, 33.119]], "symbols": ["Ge", "Si", "Si", "Ge", "Ge", "Si", "Ge", "Si", "Ge", "Si", "Si", "Si", "Si", "Si", "Ge", "Ge", "Si", "Ge", "Si", "Si", "Si", "Ge", "Ge", "Ge", "Si", "Ge", "Si", "Ge", "Si", "Ge", "Ge", "Si", "Ge", "Si", "Si", "Ge", "Ge", "Si", "Si", "Si", "Si", "Ge", "Si", "Si", "Si", "Ge", "Si", "Ge", "Si", "Si", "Si", "Si", "Si", "Si", "Si", "Si", "Si", "Si", "Si", "Si", "Si", "Si", "Si", "Si", "Si", "Si", "Si", "Si", "Si", "Si", "Sn", "Si", "Si", "Si", "Si", "Si", "Si", "Sn", "Si", "Sn", "Si", "Si", "Si", "Si", "Si", "Si", "Si", "Si", "Si", "Si", "Si", "Si", "Si", "Si", "Si", "Si"], "positions_A": [[0.031, 0.03, 0.712], [1.985, 7.835, 2.1], [1.999, 1.962, 3.426], [0.015, 1.985, 4.791], [0.03, 7.807, 6.18], [1.987, 0.001, 7.555], [1.94, 1.963, 8.926], [0.017, 1.959, 10.34], [0.031, 3.889, 0.712], [1.989, 3.918, 2.094], [1.943, 5.873, 3.427], [0.015, 5.851, 4.792], [0.029, 3.946, 6.18], [1.963, 3.918, 7.534], [2.002, 5.874, 8.926], [0.017, 5.878, 10.338], [3.888, 7.808, 0.713], [5.851, 7.835, 2.102], [5.839, 1.962, 3.478], [3.904, 1.96, 4.825], [3.889, 0.028, 6.182], [5.847, 0.001, 7.557], [5.895, 1.964, 8.985], [3.9, 1.963, 10.388], [3.888, 3.946, 0.712], [5.846, 3.918, 2.095], [5.893, 5.872, 3.478], [3.903, 5.877, 4.827], [3.89, 3.891, 6.182], [5.873, 3.918, 7.536], [5.835, 5.873, 8.985], [3.9, 5.874, 10.388], [0.031, 0.03, 11.742], [1.985, 7.835, 13.129], [1.999, 1.962, 14.455], [0.015, 1.985, 15.821], [0.031, 3.889, 11.741], [1.989, 3.918, 13.123], [1.943, 5.873, 14.456], [0.015, 5.851, 15.821], [3.888, 7.808, 11.743], [5.851, 7.835, 13.131], [5.839, 1.962, 14.507], [3.904, 1.96, 15.854], [3.888, 3.946, 11.741], [5.846, 3.918, 13.125], [5.893, 5.872, 14.508], [3.903, 5.877, 15.856], [0.042, 7.827, 17.286], [1.942, 7.833, 18.671], [1.94, 1.938, 19.995], [0.02, 1.937, 21.344], [0.024, 0.001, 22.703], [1.94, 0.014, 24.115], [1.951, 1.955, 25.53], [0.132, 1.951, 27.029], [0.022, 3.94, 17.262], [1.941, 3.921, 18.672], [1.957, 5.895, 19.975], [0.036, 5.89, 21.326], [0.133, 3.908, 22.607], [1.935, 3.898, 24.107], [1.849, 5.875, 25.416], [0.033, 5.903, 26.921], [3.883, 0.091, 17.387], [5.897, 0.019, 18.647], [5.896, 1.959, 20.023], [3.896, 1.937, 21.349], [3.898, 7.813, 22.732], [5.9, 7.759, 24.013], [5.867, 1.852, 25.636], [3.772, 1.947, 27.04], [3.897, 3.832, 17.363], [5.895, 3.898, 18.644], [5.876, 5.875, 19.996], [3.879, 5.888, 21.327], [3.779, 3.926, 22.637], [5.892, 4.001, 24.016], [6.007, 6.001, 25.513], [3.904, 5.896, 26.918], [0.042, 7.827, 28.336], [1.942, 7.833, 29.722], [1.94, 1.938, 31.045], [0.02, 1.937, 32.394], [0.022, 3.94, 28.313], [1.941, 3.921, 29.722], [1.957, 5.895, 31.026], [0.036, 5.89, 32.376], [3.883, 0.091, 28.437], [5.897, 0.019, 29.697], [5.896, 1.959, 31.073], [3.896, 1.937, 32.4], [3.897, 3.832, 28.413], [5.895, 3.898, 29.694], [5.876, 5.875, 31.046], [3.879, 5.888, 32.377]]}, "superlattice_after_relaxing": {"cell_A": [[7.836, 0.0, 0.0], [0.0, 7.836, 0.0], [0.0, 0.0, 33.119]], "symbols": ["Ge", "Si", "Si", "Ge", "Ge", "Si", "Ge", "Si", "Ge", "Si", "Si", "Si", "Si", "Si", "Ge", "Ge", "Si", "Ge", "Si", "Si", "Si", "Ge", "Ge", "Ge", "Si", "Ge", "Si", "Ge", "Si", "Ge", "Ge", "Si", "Ge", "Si", "Si", "Ge", "Ge", "Si", "Si", "Si", "Si", "Ge", "Si", "Si", "Si", "Ge", "Si", "Ge", "Si", "Si", "Si", "Si", "Si", "Si", "Si", "Si", "Si", "Si", "Si", "Si", "Si", "Si", "Si", "Si", "Si", "Si", "Si", "Si", "Si", "Si", "Sn", "Si", "Si", "Si", "Si", "Si", "Si", "Sn", "Si", "Sn", "Si", "Si", "Si", "Si", "Si", "Si", "Si", "Si", "Si", "Si", "Si", "Si", "Si", "Si", "Si", "Si"], "positions_A": [[0.016, -0.0, 0.67], [1.989, 7.833, 2.048], [1.997, 1.964, 3.386], [0.019, 1.986, 4.774], [0.032, 7.805, 6.171], [1.988, 0.001, 7.559], [1.94, 1.964, 8.938], [0.02, 1.958, 10.363], [0.013, 3.923, 0.678], [1.995, 3.923, 2.042], [1.954, 5.874, 3.392], [0.018, 5.852, 4.766], [0.032, 3.949, 6.169], [1.963, 3.918, 7.536], [2.003, 5.873, 8.937], [0.019, 5.877, 10.362], [3.902, 7.835, 0.653], [5.845, 7.837, 2.078], [5.841, 1.963, 3.46], [3.899, 1.96, 4.804], [3.885, 0.032, 6.176], [5.846, 0.002, 7.561], [5.895, 1.965, 9.002], [3.897, 1.964, 10.417], [3.904, 3.923, 0.65], [5.838, 3.92, 2.076], [5.883, 5.875, 3.461], [3.9, 5.878, 4.818], [3.886, 3.888, 6.175], [5.873, 3.918, 7.536], [5.833, 5.872, 9.001], [3.896, 5.871, 10.414], [0.036, 0.03, 11.776], [1.986, 7.834, 13.182], [1.999, 1.958, 14.527], [-0.002, 1.96, 15.891], [0.037, 3.887, 11.774], [1.984, 3.917, 13.183], [1.938, 5.875, 14.527], [0.001, 5.871, 15.907], [3.884, 7.806, 11.777], [5.85, 7.833, 13.166], [5.841, 1.961, 14.545], [3.923, 1.96, 15.917], [3.883, 3.947, 11.784], [5.852, 3.918, 13.16], [5.902, 5.871, 14.549], [3.921, 5.87, 15.906], [-0.011, 7.814, 17.265], [1.963, 7.838, 18.568], [1.965, 1.923, 19.94], [0.027, 1.931, 21.29], [0.029, 0.004, 22.677], [1.937, 0.016, 24.105], [1.948, 1.955, 25.528], [0.137, 1.949, 27.038], [-0.001, 3.934, 17.283], [1.963, 3.908, 18.621], [1.965, 5.903, 19.912], [0.052, 5.892, 21.296], [0.141, 3.901, 22.573], [1.93, 3.894, 24.095], [1.846, 5.876, 25.406], [0.037, 5.908, 26.923], [3.932, 0.017, 17.266], [5.875, -0.007, 18.638], [5.873, 1.954, 19.992], [3.892, 1.931, 21.336], [3.894, 7.812, 22.723], [5.905, 7.76, 23.999], [5.869, 1.851, 25.637], [3.766, 1.943, 27.046], [3.921, 3.894, 17.286], [5.876, 3.917, 18.641], [5.872, 5.873, 20.006], [3.865, 5.891, 21.311], [3.773, 3.925, 22.622], [5.897, 3.998, 23.999], [6.01, 6.003, 25.506], [3.901, 5.901, 26.916], [0.055, 7.826, 28.357], [1.94, 7.831, 29.787], [1.937, 1.973, 31.088], [-0.002, 1.967, 32.423], [0.025, 3.944, 28.317], [1.941, 3.932, 29.735], [1.96, 5.87, 31.098], [-0.012, 5.874, 32.398], [3.866, 0.091, 28.457], [5.895, 0.025, 29.695], [5.897, 1.963, 31.073], [3.917, 1.964, 32.419], [3.893, 3.835, 28.414], [5.893, 3.9, 29.69], [5.872, 5.879, 31.033], [3.926, 5.877, 32.422]]}, "run_times": ["r²SCAN+rVV10 relaxation of a strained layer in VASP, 2 runs (32 atoms): 1,490 to 1,886 s each on 16 vCPUs (AMD EPYC).", "r²SCAN and HSE06 levels of a strained layer in VASP, 2 runs (32 atoms): 703 to 1,821 s each on 16 vCPUs (AMD EPYC, Intel Xeon).", "r²SCAN levels of a strained layer, without and with spin–orbit coupling, in VASP, 2 runs (32 atoms): 215 to 638 s each on 16 vCPUs (AMD EPYC, Intel Xeon).", "r²SCAN relaxation of the superlattice in VASP (96 atoms): 462 s on 60 vCPUs (Intel Xeon)."]}